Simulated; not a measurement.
{"formula": "LaMg2PtAu", "space_group": "I4mm", "property": "Bader charges", "method": {"name": "r²SCAN, with Bader's analysis of the density", "program": "our DFT code", "known_error": "In our tests on over 100 crystals, our DFT code's and VASP's mean charges of an element differed by 0.01 e in the median, and by about 0.3 e at most, in perchlorates, where our DFT code's match a calculation with all the electrons."}, "notes": ["A Bader charge is not an oxidation state: in a salt it's usually smaller, and in an alloy it also counts how the atoms share the space.", "Our own script averages the atoms' charges, and gives any maximum of the density on a bond between two like atoms of a non-metal or metalloid to those atoms.", "Electrons between the atoms, as in an electride, count as an atom's unless the density has a maximum there.", "The values leave out spin–orbit coupling."], "values": {"mean_charges_e": {"La": 1.62, "Mg": 1.49, "Pt": -2.49, "Au": -2.11}, "mean_basin_volumes_Å3": {"La": 22.7, "Mg": 6.8, "Pt": 36.7, "Au": 37.0}}, "structure": {"cell": {"a": 4.158, "c": 12.729}, "sites": [["La", "2a", 0, 0, 0], ["Mg", "4b", 0, 0.5, 0.2374], ["Pt", "2a", 0, 0, 0.6004], ["Au", "2a", 0, 0, 0.38]], "relaxed_in": "r²SCAN", "starting_structure": "a calculated one from the Open Quantum Materials Database"}, "ground_state": {"method": "r²SCAN", "program": "our DFT code", "energy_above_hull_meV_per_atom": 1, "magnetic_order": "none"}, "run_times": {"this_property": ["Our DFT code, r²SCAN single point with Bader charges (5 atoms, 800 k-points): 22 s on 4 vCPUs (AMD EPYC)."]}}